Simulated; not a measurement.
{"film": "amorphous In–Ga–Zn oxide (In:Ga:Zn = 3:1:2)", "defect": "one added H", "method": "Plane-wave PAW DFT in VASP 6.6.1, with the potentials In_d, Ga_d_GW, Zn, O and H, at 450 eV, in a periodic amorphous cell of about 72 metal atoms, made self-consistent at the one k-point (¼, ¼, ¼). Each run begins with a rough one in PBEsol, which in a charged cell gives a BRMIX warning, as it starts from neutral atoms. Every run is a single point at a structure that r²SCAN relaxed in our DFT code, in a cell that a learned potential had quenched. A defect's structure is a minimum from a search about one site. It needn't be the lowest there, nor its charge the stable one. The cell has one defect for about 100 O, and a uniform background cancels any charge. Its O are matched to the perfect film's by the least movement, which also names any vacant site, and a distance from the defect is from the nearest of that site and its H. The O K edge is the absorption of X-rays by one O's 1s electron, in the dipole approximation, as the mean of three polarisations. The cell is made self-consistent, without spin, with a whole 1s electron or half of one taken from that O and from the cell, in the meta-GGA r²SCAN or LAK. With that density held, the empty levels are found at four special k-points. A line's energy is its level, plus the cost in total energy of the whole hole in the same functional, plus one constant for each method, which puts crystalline ZnO's highest peak at 537.6 eV, the median of seven published spectra, which span 1.1 eV. Lines are Gaussians, 1 eV wide at half height, and there are no vibrations or excitations of a second electron. Everything is for 528 to 548 eV. The edge is where the cross-section first reaches 0.25 Mb, the mean energy is weighted by it, and a peak is a maximum that stands out by 3% of the highest. An initial-state shift is the depth of r²SCAN's 1s level with no hole, less the mean in the perfect cell. For that, the levels of the half of the atoms that lie furthest from the defect are aligned with the perfect cell's. The O is the hydroxyl's, or at a vacancy the one within 4 Å whose level the vacancy changes most, up or down. It's compared with the O at the same site of the perfect film. A film's spectrum would be the mean over all its O. The initial-state shifts aren't corrected for the charged defect's periodic images or background. In, Ga and Zn count as bonded to O within 2.65, 2.35 and 2.5 Å, and to H within 2.45, 2.2 and 2.25, and H to O within 1.3.", "film's_making": "The film is modelled by 7 cubic, periodic and stoichiometric cells of 168 atoms, with no surface and no hydrogen of their own. A learned potential cooled each from a melt, at 10 K/ps from 1,900 to 700 K, at no pressure. 1 more of this film's cells was dropped for beginning to crystallise. r²SCAN relaxed the cells to zero pressure, though a cube keeps a shear stress of about 1 GPa, and aged them: it put a vacancy (neutral, and +2) or a proton at each O, or a hydride beside each metal atom, relaxed, undid that and relaxed again, and kept any form that was over 0.04 eV lower with no O–O or metal–metal bond. A wider search can still find lower ones. A sputtered or ALD film isn't made so, and its structure may differ.", "known_errors": "At three sites in r²SCAN with a whole hole, a 3×3×3 mesh in place of the four k-points changed the cross-section by 1% on average, and moved the edge and peaks by at most 0.1 eV, though a faint peak can come or go. No larger cell was tried, and no second code has repeated a spectrum.", "lab_check": "Six measured peaks of crystalline β-Ga₂O₃, In₂O₃ and Mg(OH)₂ were compared with our nearest ones. On the scale that we had fixed beforehand, from the highest peaks of ZnO and MgO, r²SCAN's with a whole hole were 1.0 eV off on average, or 30% of the peaks' spacing, which misses our bar of 15%. That matched different peaks of MgO, so after seeing the spectra we set the scale here on ZnO alone. On it the miss is 0.5 eV (15%) with a whole hole in either functional, which is no fresh test. Half a hole does as well on the oxides, but gives no separate first peak in the hydroxide. The heights weren't checked, and we found no measured spectrum of a film like these or of a defect.", "series": "O K edges: added H atoms in amorphous In–Ga–Zn oxide (In:Ga:Zn = 3:1:2)", "cell": {"name": "cell 3, site 135", "atoms_with_no_defect": "In36 Ga12 Zn24 O96", "side_Å": 13.04, "film's_density_g/cm³": 6.19}, "charge": "+1", "hydrogen_is": "a hydroxyl", "atoms_within_4_Å_of_the_defect_or_described_below,_by_their_numbers_in_this_cell,_xyz_in_Å": "H 168: 0.00 0.00 0.00; O 143: -0.80 0.57 -0.07; O 135: 1.69 -0.11 -0.60; Zn 65: -1.12 0.56 2.05; In 12: 0.46 0.87 -2.29; In 10: -2.56 -0.58 -0.49; O 72: -1.45 -2.44 -0.50; O 131: 0.70 0.44 2.84; Ga 45: 2.34 -1.78 -0.37; In 14: 2.49 1.60 0.32; O 79: -0.07 -1.03 -2.91; O 91: -2.35 -0.92 1.81; Ga 40: -0.27 -2.54 -1.85; O 124: 1.50 2.45 -1.42; O 102: 2.17 -2.29 1.39; O 148: -1.48 1.59 -2.79; Zn 70: 2.22 -0.89 2.71; O 136: 1.57 -2.95 -1.59; O 128: -1.79 2.44 2.18; O 137: 1.67 3.16 1.47; O 83: -3.69 1.26 -0.34", "O": "atom 143", "is": "a hydroxyl's O", "neighbours_(and_how_many_O_each_metal_has)": "Zn at 2.14 Å (5 O), In at 2.15 Å (6 O), In at 2.57 Å (6 O); H at 0.979 Å", "from_the_defect_Å": 0.98, "in_the_perfect_film": "Zn at 1.97 Å (4 O), In at 2.10 Å (6 O), In at 2.25 Å (6 O), In at 2.60 Å (6 O)", "moved_from_there_Å": 0.37, "initial-state_shift_in_r²SCAN_eV": 0.3, "of_which_the_change_from_the_perfect_film_eV": 1.01, "absorption_in_the_perfect_film": {"cross-section_in_Mb_at_every_0.5_eV_from_528_eV": {"r²SCAN, whole hole": "0.00 0.00 0.00 0.01 0.03 0.09 0.21 0.35 0.52 0.80 0.99 0.92 0.67 0.52 0.51 0.52 0.56 0.67 0.82 0.88 0.86 0.80 0.74 0.66 0.59 0.52 0.45 0.40 0.33 0.29 0.29 0.30 0.31 0.31 0.31 0.33 0.33 0.31 0.32 0.35 0.37", "r²SCAN, half a hole": "0.00 0.00 0.01 0.03 0.08 0.16 0.26 0.33 0.53 0.88 1.11 0.96 0.70 0.60 0.58 0.59 0.62 0.74 0.90 1.02 1.02 1.02 0.96 0.88 0.81 0.71 0.61 0.48 0.40 0.36 0.36 0.36 0.36 0.36 0.39 0.40 0.37 0.35 0.37 0.39 0.39", "LAK, whole hole": "0.00 0.00 0.00 0.01 0.04 0.10 0.22 0.36 0.54 0.81 0.98 0.89 0.65 0.52 0.50 0.50 0.55 0.67 0.79 0.82 0.81 0.78 0.72 0.64 0.58 0.51 0.43 0.38 0.33 0.29 0.29 0.30 0.31 0.31 0.30 0.32 0.32 0.30 0.31 0.35 0.36"}, "peaks_in_eV_(and_Mb)": {"r²SCAN, whole hole": "533.1 (1.00), 537.5 (0.88)", "r²SCAN, half a hole": "533.0 (1.11), 537.7 (1.03), 545.3 (0.41)", "LAK, whole hole": "533.1 (0.99), 537.5 (0.82)"}, "edge_eV": {"r²SCAN, whole hole": 531.15, "r²SCAN, half a hole": 530.96, "LAK, whole hole": 531.11}, "mean_energy_eV": {"r²SCAN, whole hole": 538.16, "r²SCAN, half a hole": 538.28, "LAK, whole hole": 538.14}}, "absorption_with_the_defect": {"cross-section_in_Mb_at_every_0.5_eV_from_528_eV": {"r²SCAN, whole hole": "0.00 0.00 0.00 0.00 0.00 0.00 0.00 0.02 0.06 0.13 0.26 0.37 0.56 0.81 1.01 1.04 0.93 0.88 0.81 0.74 0.79 1.00 1.12 1.03 1.01 0.99 0.84 0.67 0.53 0.39 0.32 0.29 0.26 0.24 0.24 0.25 0.29 0.32 0.35 0.34 0.31", "r²SCAN, half a hole": "0.00 0.00 0.00 0.00 0.00 0.00 0.01 0.04 0.08 0.16 0.22 0.33 0.53 0.72 0.81 0.76 0.72 0.74 0.74 0.71 0.78 0.97 1.07 1.04 1.13 1.34 1.39 1.23 0.91 0.64 0.50 0.40 0.34 0.31 0.30 0.33 0.37 0.41 0.43 0.39 0.35", "LAK, whole hole": "0.00 0.00 0.00 0.00 0.00 0.00 0.00 0.02 0.06 0.13 0.24 0.36 0.54 0.82 1.08 1.10 0.94 0.84 0.76 0.70 0.74 0.91 1.04 1.00 1.01 0.99 0.83 0.66 0.54 0.41 0.32 0.30 0.27 0.25 0.24 0.24 0.28 0.32 0.34 0.33 0.30"}, "peaks_in_eV_(and_Mb)": {"r²SCAN, whole hole": "535.3 (1.05), 539.0 (1.12), 547.1 (0.35)", "r²SCAN, half a hole": "535.0 (0.81), 540.8 (1.40), 546.8 (0.44)", "LAK, whole hole": "535.3 (1.12), 539.0 (1.04), 547.2 (0.34)"}, "edge_eV": {"r²SCAN, whole hole": 532.97, "r²SCAN, half a hole": 533.19, "LAK, whole hole": 533.04}, "mean_energy_eV": {"r²SCAN, whole hole": 539.06, "r²SCAN, half a hole": 539.72, "LAK, whole hole": 539.05}}, "change_from_the_perfect_film_eV": {"edge": {"r²SCAN, whole hole": 1.82, "r²SCAN, half a hole": 2.23, "LAK, whole hole": 1.92}, "mean energy": {"r²SCAN, whole hole": 0.89, "r²SCAN, half a hole": 1.43, "LAK, whole hole": 0.92}}, "run_times": ["r²SCAN ground state, with core levels and field gradients, in VASP, 2 runs (168 to 169 atoms): 530 to 1,027 s each on 16 vCPUs (AMD EPYC, Intel Xeon).", "r²SCAN single point with a core hole, and its absorption at that density, in VASP, 2 runs (168 to 169 atoms): 1,943 to 2,273 s each on 16 vCPUs (AMD EPYC).", "r²SCAN single point with half a core hole, and its absorption at that density, in VASP, 2 runs (168 to 169 atoms): 1,929 to 2,413 s each on 16 vCPUs (AMD EPYC, Intel Xeon).", "LAK single point with a core hole, and its absorption at that density, in VASP, 2 runs (168 to 169 atoms): 2,450 to 3,282 s each on 16 vCPUs (AMD EPYC).", "LAK ground state, with core levels and field gradients, in VASP, 2 runs (168 to 169 atoms): 843 to 1,092 s each on 16 vCPUs (AMD EPYC, Intel Xeon)."]}